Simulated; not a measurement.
{"formula": "AgMnOTe", "space_group": "P4/nmm", "property": "plasma frequency and Fermi velocity", "method": {"name": "r²SCAN", "program": "The DFT code and BoltzTraP2 26.3.1", "known_error": "In our tests on 28 metals, its plasma frequencies missed the measured ones by 13% in the median and were mostly too high, most of all in the magnets Fe and FeSn, at 1.7 and 2.6 times the measured."}, "notes": ["BoltzTraP2 interpolated the bands from 5484 irreducible k-points. The sums over the Fermi surface are at 300 K, without spin–orbit coupling. The plasma frequency is Drude's, unscreened. All electrons are taken to have one mean free path λ, which isn't calculated. Correlations that make electrons heavier are left out.", "These are the figures of the magnetic order that is given, and can change much with that order.", "The remaining notes are on the crystal's structure and ground state.", "r²SCAN can give a metal moments that are too large, or that the real one lacks, and can choose the wrong order."], "caution": "Some of these results are doubtful; see the notes after them.", "values": {"plasma_frequency_eV": 3.63, "rms_fermi_velocity_1e5_m_per_s": 6.74, "resistivity_times_mean_free_path_1e-16_ohm_m2": 27.3, "lowest_plasma_frequency_eV": 0.11, "highest_plasma_frequency_eV": 4.44, "resistivity_times_mean_free_path_along_best_axis_1e-16_ohm_m2": 18.2, "resistivity_times_mean_free_path_along_worst_axis_1e-16_ohm_m2": null}, "structure": {"origin_choice": 2, "cell": {"a": 3.958, "c": 10.156}, "sites": [["Ag", "2c", 0.25, 0.25, 0.3655], ["Mn", "2c", 0.25, 0.25, 0.9564], ["O", "2a", 0.75, 0.25, 0], ["Te", "2c", 0.25, 0.25, 0.6769]], "relaxed_in": "r²SCAN", "starting_structure": "a calculated one from the Open Quantum Materials Database"}, "ground_state": {"method": "r²SCAN", "program": "dft", "energy_above_hull_meV_per_atom": 81, "magnetic_order": "antiferromagnetic"}, "notes_on_the_results": {"notes": ["The plasma frequency is 4.44 eV in the ab plane and 0.11 along c, with a root mean square of 3.63. On their own k-mesh, these sums have 0.22 states per eV and atom at the Fermi level.", "The resistivity times λ is 18.2 × 10⁻¹⁶ Ω m² in the ab plane and 20000 along c, with a harmonic mean of 27.3. A product of over 999 isn't given as a value, since it is only rough, and the k-mesh's noise can make it far too low.", "A plasma frequency under 0.2 eV may be mostly the k-mesh's noise."]}, "run_times": {"this_property": ["r²SCAN single point with band energies, 19 runs (8 atoms, 588 k-points, spin-polarised): from 22 s (bands at 140 k-points) to 52 s (bands at 780 k-points) on 16 vCPUs (AMD EPYC), summing to 13 min.", "BoltzTraP2, band interpolation and Boltzmann transport, 5 runs (8 atoms, 6 bands): from 6 s (140 irreducible k-points) to 46 s (2,100 irreducible k-points) on 4 vCPUs (AMD EPYC), summing to 76 s.", "BoltzTraP2, band interpolation and Boltzmann transport (8 atoms, 6 bands, 5,484 irreducible k-points): 2.2 min on 32 vCPUs (Intel Xeon).", "Together these used 4.6 vCPU-hours."]}}